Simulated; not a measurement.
{"material": "amorphous SiO₂/largely crystalline HfO₂ with an oxide layer of Ac", "family": "dipole layers between amorphous silica and largely crystalline hafnia", "design": {"dopant": "Ac", "codopant": null, "share": 50}, "added_cations_1e14_per_cm2": {"Ac": 7.26}, "method": "Learned potentials made this structure. NEP89 quenched the two films, and PET-MAD relaxed them, and then, with every mass set to 25 u, melted the middle of the stack at 5000 K, held it at 3200 K for 4.5 ps, cooled it to 1400 K in 9 ps and then to 100 K, and relaxed it. r²SCAN at 500 eV (PAW, Γ point, dipole correction) then relaxed it for up to 12 steps, towards 0.12 eV/Å. Atoms tagged 0 stayed where the potentials put them, and those tagged 2 moved as one body. The undoped stacks' and crystalline oxides' values were calculated beforehand in the DFT code, with the same PAW files. A threshold shift is the vacuum step of a blank, which is the same stack with a layer of HfO₂, less this stack's.", "check_against_measurements": "This method missed its check: for six elements, differences between mean shifts were 0.32 V off, where 0.25 was allowed and predicting no change gives 0.44. That supports a large change's direction, and not its size. The other quantities are unchecked. No measured shift was compared for Ac.", "limits": "There is no silicon channel, gate metal or fixed charge, and the layer was put at the interface by hand. The potentials have no explicit long-range electrostatics. PET-MAD's energies favour large dipoles more than r²SCAN's do, so it probably exaggerates differences between layers. The slab's free faces can set its gap. The melt's height is fixed by an assumed volume for each oxide, which the added thickness mostly repeats.", "note": "This is one small glass. Its step scatters from glass to glass by 0.6 to 1.2 V, depending on the layer, so only the mean of many is a prediction. A state's shares are as the DFT code divides it among the atoms, and another division would give other shares.", "zero_of_the_shifts": "The blank only adds HfO₂ to HfO₂, which should shift nothing, yet its vacuum step lies 0.26 ± 0.05 V from that of the stack with no layer, for an unknown cause. So the zero of these shifts is unsure by about that much, and those from the blank were mostly more negative than the measured ones.", "threshold_shift_of_all_cells_V": {"mean": -0.705, "standard_error": 0.076, "cells": 128, "mean_from_the_stack_with_no_layer": -0.44}, "r2SCAN": {"vacuum_step_hafnia_less_silica_eV": 0.709, "slab_gap_eV": 3.262, "highest_filled_state_shares": {"Si": 0.0, "O": 0.93, "Hf": 0.05, "Ac": 0.02}, "lowest_empty_state_shares": {"Si": 0.3, "O": 0.69, "Hf": 0.0, "Ac": 0.01}, "threshold_shift_V": -2.335, "largest_force_left_eV_per_angstrom": 0.08, "dopants": {"Ac": {"effective_coordination_number": 5.92, "oxygen_bond_angstrom": 2.524, "share_of_its_oxygens_on_Si": 0.31, "share_of_its_oxygens_on_Hf": 0.8}}, "Si_O_Si_bridges": 43, "oxygens_on_one_Si": 10, "O_O_bonds": 0}, "structure_from_the_learned_potentials": {"cell_angstrom": [10.5, 10.5, 30.0], "elements": "Si Si O O Si O O Si O Si Si Si O O O O Si Si O O O O Si O O O O O Si O Si O O O O O Si O Si O Si O O O O O O O O O Si O Si Si Si Si O Si O O O O O Si Si O O O O O O Si O O O O O O Hf O O O O O Hf O O Hf O Hf O O Hf O O O Hf Hf O Hf Hf O O Hf O O O O Hf Hf O Hf Hf Hf O O O O Hf O O O O O O O Hf O Hf Hf O O Hf O O O O Hf Hf Hf O Hf O O Ac Ac O O O Ac O O O Ac O Ac Ac Ac O O O Ac O O", "tags": "10011110111001011101001010100101101010011100011111101000111000010011101011221221211222222111112112122221121222212121111222111111212221212121112211111111111111111111", "positions_angstrom": [[9.125, 3.519, 11.997], [10.06, 7.42, 6.319], [2.42, 7.739, 7.457], [5.034, 9.454, 9.922], [1.647, 5.337, 15.179], [0.807, 3.333, 9.642], [6.552, 5.16, 10.483], [6.4, 3.985, 6.865], [6.71, 0.482, 11.13], [3.215, 3.927, 13.105], [7.508, 10.417, 15.337], [7.18, 6.887, 6.012], [9.618, 8.591, 7.37], [5.066, 1.154, 13.103], [2.889, 2.609, 8.381], [0.956, 9.296, 9.928], [1.194, 2.554, 11.021], [7.843, 4.633, 9.611], [6.654, 5.325, 5.922], [10.376, 2.405, 11.95], [2.307, 5.9, 5.661], [6.117, 7.909, 5.282], [5.058, 5.252, 11.04], [0.992, 3.598, 6.855], [4.13, 4.455, 9.995], [8.722, 7.001, 5.453], [9.071, 7.433, 11.827], [6.251, 1.048, 8.429], [8.091, 9.01, 7.735], [9.945, 4.957, 11.955], [3.432, 8.661, 8.307], [1.823, 1.063, 10.629], [7.8, 1.47, 15.652], [0.709, 1.144, 8.303], [8.38, 3.39, 10.522], [4.889, 4.062, 7.435], [9.804, 6.294, 11.013], [2.571, 5.163, 8.136], [4.986, 8.916, 5.907], [3.235, 7.852, 9.74], [1.569, 0.159, 9.262], [2.685, 6.45, 15.752], [0.806, 8.001, 5.415], [0.138, 6.085, 7.08], [6.625, 2.439, 6.284], [2.316, 5.147, 13.641], [4.659, 4.56, 12.502], [2.837, 8.684, 11.819], [1.668, 3.941, 16.05], [8.999, 5.798, 9.668], [4.417, 8.438, 11.108], [2.778, 10.134, 8.3], [1.795, 8.108, 10.632], [1.266, 2.675, 8.19], [3.678, 4.028, 8.501], [6.469, 0.862, 6.804], [4.804, 6.844, 11.376], [6.08, 0.055, 12.59], [0.893, 6.808, 10.77], [7.447, 4.266, 8.064], [7.717, 10.283, 6.748], [4.834, 8.659, 7.513], [3.55, 8.438, 5.22], [6.409, 10.411, 9.648], [1.484, 5.181, 6.91], [7.299, 7.582, 7.498], [2.407, 3.135, 11.93], [7.674, 9.478, 9.23], [8.186, 3.417, 13.272], [5.354, 0.035, 5.879], [8.742, 9.401, 15.65], [2.321, 7.546, 5.842], [10.288, 0.877, 16.996], [2.646, 0.916, 21.018], [3.692, 4.407, 24.729], [6.137, 7.901, 24.776], [10.301, 4.328, 21.004], [6.457, 6.149, 22.964], [7.574, 0.901, 23.244], [2.579, 8.52, 20.207], [3.736, 6.146, 22.768], [0.409, 3.235, 18.671], [5.729, 6.103, 18.458], [8.991, 9.649, 22.767], [7.574, 4.4, 23.25], [8.945, 7.901, 24.725], [3.691, 0.902, 24.719], [2.325, 7.898, 23.246], [6.132, 0.897, 24.769], [4.024, 6.128, 17.417], [7.798, 0.992, 21.096], [4.479, 4.441, 16.44], [8.926, 9.796, 20.609], [0.361, 6.489, 19.945], [8.938, 0.903, 24.721], [0.006, 9.243, 19.512], [4.056, 10.007, 16.67], [10.239, 6.149, 24.353], [10.24, 1.048, 20.637], [2.325, 4.4, 23.25], [4.99, 9.647, 24.348], [6.456, 2.651, 22.962], [1.211, 9.65, 22.966], [9.133, 2.677, 20.675], [2.104, 9.288, 17.394], [6.136, 4.396, 24.78], [3.089, 2.68, 18.681], [8.984, 2.654, 22.768], [4.988, 6.148, 24.356], [2.322, 0.901, 23.249], [3.735, 2.657, 22.77], [1.224, 7.88, 18.736], [7.577, 7.899, 23.25], [4.03, 2.665, 20.622], [1.206, 6.148, 22.959], [5.165, 1.004, 20.731], [7.734, 9.63, 19.003], [8.173, 7.884, 21.1], [1.314, 4.665, 19.702], [8.943, 4.407, 24.726], [3.738, 9.647, 22.764], [1.205, 2.65, 22.959], [2.474, 0.952, 16.089], [8.408, 5.936, 18.787], [4.442, 10.043, 18.689], [5.512, 3.398, 19.558], [3.296, 2.779, 16.655], [4.912, 1.562, 16.577], [10.238, 9.648, 24.355], [6.967, 4.509, 18.728], [0.887, 7.897, 24.776], [0.881, 0.901, 24.778], [4.987, 2.65, 24.355], [7.727, 4.459, 20.968], [0.886, 4.397, 24.776], [2.632, 4.158, 21.056], [3.694, 7.9, 24.718], [3.917, 9.906, 20.665], [10.236, 2.65, 24.353], [9.035, 6.063, 20.704], [7.316, 4.103, 16.769], [0.352, 9.647, 16.207], [6.461, 9.648, 22.956], [8.984, 6.151, 22.768], [1.275, 0.888, 18.929], [6.468, 1.086, 18.641], [3.874, 9.473, 14.734], [5.315, 9.07, 12.364], [7.203, 10.205, 13.717], [2.59, 0.482, 13.598], [2.397, 6.037, 18.534], [3.568, 2.917, 14.295], [0.766, 9.506, 14.312], [9.612, 3.144, 16.616], [10.37, 7.911, 17.11], [9.204, 7.364, 14.157], [4.79, 7.378, 14.344], [7.399, 7.808, 17.487], [7.017, 7.003, 14.974], [6.296, 9.895, 16.296], [0.082, 5.648, 15.053], [6.232, 3.108, 14.796], [4.696, 7.888, 16.738], [8.26, 2.784, 18.84]]}, "structure_after_r2SCAN": {"cell_angstrom": [10.5, 10.5, 30.0], "elements": "Si Si O O Si O O Si O Si Si Si O O O O Si Si O O O O Si O O O O O Si O Si O O O O O Si O Si O Si O O O O O O O O O Si O Si Si Si Si O Si O O O O O Si Si O O O O O O Si O O O O O O Hf O O O O O Hf O O Hf O Hf O O Hf O O O Hf Hf O Hf Hf O O Hf O O O O Hf Hf O Hf Hf Hf O O O O Hf O O O O O O O Hf O Hf Hf O O Hf O O O O Hf Hf Hf O Hf O O Ac Ac O O O Ac O O O Ac O Ac Ac Ac O O O Ac O O", "tags": "10011110111001011101001010100101101010011100011111101000111000010011101011221221211222222111112112122221121222212121111222111111212221212121112211111111111111111111", "positions_angstrom": [[9.148, 3.571, 11.968], [10.06, 7.42, 6.319], [2.42, 7.739, 7.457], [5.026, 9.473, 9.884], [1.669, 5.419, 15.124], [0.809, 3.358, 9.612], [6.605, 5.189, 10.469], [6.4, 3.985, 6.865], [6.734, 0.496, 11.113], [3.24, 3.991, 13.058], [7.55, 10.486, 15.306], [7.18, 6.887, 6.012], [9.618, 8.591, 7.37], [5.085, 1.195, 13.055], [2.889, 2.609, 8.381], [0.984, 9.29, 9.919], [1.218, 2.609, 11.006], [7.884, 4.649, 9.598], [6.654, 5.325, 5.922], [10.421, 2.483, 11.952], [2.307, 5.9, 5.661], [6.117, 7.909, 5.282], [5.105, 5.281, 11.012], [0.992, 3.598, 6.855], [4.184, 4.484, 9.954], [8.722, 7.001, 5.453], [9.166, 7.57, 11.644], [6.251, 1.048, 8.429], [8.091, 9.01, 7.735], [9.909, 5.038, 11.906], [3.432, 8.661, 8.307], [1.818, 1.1, 10.614], [7.853, 1.535, 15.609], [0.709, 1.144, 8.303], [8.44, 3.401, 10.471], [4.889, 4.062, 7.435], [9.835, 6.344, 10.924], [2.571, 5.163, 8.136], [4.986, 8.916, 5.907], [3.255, 7.841, 9.708], [1.574, 0.168, 9.277], [2.712, 6.506, 15.724], [0.806, 8.001, 5.415], [0.138, 6.085, 7.08], [6.625, 2.439, 6.284], [2.369, 5.235, 13.578], [4.696, 4.607, 12.462], [2.86, 8.666, 11.794], [1.682, 4.002, 15.962], [9.034, 5.812, 9.582], [4.446, 8.462, 11.101], [2.778, 10.134, 8.3], [1.826, 8.09, 10.614], [1.266, 2.675, 8.19], [3.678, 4.028, 8.501], [6.469, 0.862, 6.804], [4.858, 6.874, 11.293], [6.097, 0.085, 12.588], [0.954, 6.766, 10.668], [7.447, 4.266, 8.064], [7.717, 10.283, 6.748], [4.834, 8.659, 7.513], [3.55, 8.438, 5.22], [6.41, 10.416, 9.658], [1.484, 5.181, 6.91], [7.299, 7.582, 7.498], [2.454, 3.229, 11.838], [7.668, 9.479, 9.214], [8.194, 3.441, 13.21], [5.354, 0.035, 5.879], [8.787, 9.474, 15.606], [2.321, 7.546, 5.842], [10.394, 0.937, 16.928], [2.785, 1.015, 20.964], [3.857, 4.525, 24.662], [6.302, 8.019, 24.709], [10.422, 4.446, 21.0], [6.622, 6.267, 22.897], [7.739, 1.02, 23.177], [2.703, 8.613, 20.175], [3.901, 6.264, 22.701], [0.445, 3.29, 18.716], [5.79, 6.165, 18.428], [9.156, 9.767, 22.7], [7.739, 4.518, 23.183], [9.11, 8.02, 24.658], [3.856, 1.02, 24.652], [2.49, 8.017, 23.179], [6.297, 1.015, 24.702], [4.1, 6.185, 17.391], [7.932, 1.116, 21.038], [4.509, 4.529, 16.336], [9.033, 9.904, 20.536], [0.469, 6.561, 19.891], [9.104, 1.022, 24.654], [0.139, 9.302, 19.52], [4.122, 10.068, 16.602], [10.404, 6.267, 24.286], [10.361, 1.13, 20.574], [2.49, 4.519, 23.183], [5.155, 9.765, 24.281], [6.621, 2.77, 22.895], [1.376, 9.768, 22.899], [9.293, 2.776, 20.588], [2.161, 9.335, 17.322], [6.301, 4.514, 24.713], [3.144, 2.827, 18.62], [9.149, 2.773, 22.701], [5.153, 6.266, 24.289], [2.487, 1.019, 23.182], [3.9, 2.775, 22.703], [1.324, 7.955, 18.706], [7.742, 8.017, 23.183], [4.121, 2.752, 20.559], [1.371, 6.267, 22.892], [5.285, 1.095, 20.662], [7.882, 9.74, 18.917], [8.27, 7.994, 21.052], [1.418, 4.734, 19.673], [9.108, 4.525, 24.659], [3.903, 9.765, 22.697], [1.37, 2.768, 22.892], [2.557, 1.013, 16.036], [8.506, 6.028, 18.739], [4.462, 10.179, 18.614], [5.595, 3.483, 19.509], [3.337, 2.859, 16.59], [4.971, 1.671, 16.492], [10.403, 9.767, 24.288], [7.056, 4.607, 18.733], [1.052, 8.015, 24.709], [1.046, 1.019, 24.71], [5.152, 2.768, 24.288], [7.852, 4.567, 20.926], [1.051, 4.515, 24.709], [2.768, 4.278, 21.014], [3.86, 8.018, 24.651], [4.058, 9.994, 20.6], [10.401, 2.768, 24.286], [9.151, 6.175, 20.636], [7.342, 4.165, 16.772], [0.388, 9.676, 16.181], [6.626, 9.766, 22.889], [9.15, 6.27, 22.7], [1.416, 0.935, 18.865], [6.564, 1.185, 18.55], [3.934, 9.514, 14.667], [5.35, 9.099, 12.319], [7.245, 10.247, 13.681], [2.614, 0.536, 13.596], [2.491, 6.104, 18.508], [3.563, 2.968, 14.23], [0.777, 9.504, 14.271], [9.653, 3.227, 16.612], [10.406, 7.975, 17.123], [9.252, 7.514, 14.037], [4.794, 7.364, 14.318], [7.474, 7.869, 17.407], [7.051, 7.058, 14.897], [6.34, 9.961, 16.26], [0.121, 5.768, 14.945], [6.253, 3.203, 14.795], [4.732, 7.946, 16.708], [8.336, 2.887, 18.804]]}, "run_times": ["melt and quench of 2 cells with the learned potential PET-MAD, 64 runs (164 atoms): 2,915 to 5,634 s each on 4 vCPUs (AMD EPYC, Intel Xeon).", "r²SCAN relaxation, 128 runs (164 atoms): 361 to 2,056 s each on 16 vCPUs (AMD EPYC, Intel Xeon).", "HSE06 single point, 4 runs (164 atoms): 862 to 1,192 s each on 16 vCPUs (AMD EPYC)."]}